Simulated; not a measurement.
{"material": "amorphous Sn₅₆Hf₂₃Al₂₁ oxide", "nominal_atomic_percent": {"Al": 7.25, "Hf": 7.94, "O": 65.46, "Sn": 19.34}, "how_its_cells_were_made": "The learned potential PET-MAD-S 1.6 cooled 6 melts of about 100 atoms (starting temperature 3400 to 4300 K) at 75 to 95 K/ps, with its pressure corrected to DFT's, to 45% of their starting temperature, and then to 300 K in a few ps. VASP, in r²SCAN+rVV10 without spin, then relaxed each glass's atoms and volume at 0 K. Springs kept the hot anions from pairing. So fast a quench leaves more disorder than a real glass has, and the composition may really crystallise or unmix.", "cell": "Number 2 of 6. One cell's values scatter about the glass's.", "atoms_in_the_cell": {"Al": 6, "Hf": 8, "O": 63, "Sn": 19}, "structure": {"method": "A learned potential's quench, last relaxed in r²SCAN+rVV10 by our DFT code.", "cubic_cell_side_angstrom": 10.571, "positions_angstrom": {"Al": [[3.17, 4.49, 8.72], [10.4, 4.38, 3.81], [1.49, 7.27, 4.02], [5.85, 0.8, 6.8], [1.03, 10.38, 4.52], [1.1, 0.02, 7.69]], "Hf": [[6.33, 9.21, 4.4], [6.04, 8.53, 7.99], [10.42, 1.7, 1.75], [8.97, 7.09, 3.65], [9.07, 9.98, 9.62], [2.74, 3.0, 3.28], [3.5, 10.45, 2.44], [5.05, 6.11, 3.73]], "O": [[5.31, 9.53, 2.5], [7.59, 1.44, 6.84], [9.81, 5.44, 0.36], [0.49, 10.53, 2.8], [7.21, 4.05, 7.17], [4.89, 2.22, 6.75], [10.31, 8.34, 10.12], [8.64, 1.93, 2.89], [8.82, 5.02, 3.04], [0.17, 6.06, 4.13], [7.88, 1.07, 9.59], [9.75, 3.11, 8.21], [2.4, 9.42, 1.08], [1.39, 1.71, 7.73], [2.7, 9.44, 3.97], [3.95, 8.56, 7.85], [3.82, 2.87, 9.52], [6.24, 4.2, 2.09], [3.03, 6.26, 3.97], [4.13, 0.21, 0.15], [9.95, 0.44, 5.38], [7.4, 9.64, 0.72], [6.95, 3.89, 9.98], [4.18, 4.94, 7.18], [1.75, 9.98, 6.23], [4.99, 10.13, 5.82], [1.82, 4.75, 9.98], [7.37, 6.45, 0.53], [5.92, 1.92, 0.98], [9.14, 5.77, 8.35], [4.6, 6.8, 1.79], [6.94, 3.11, 4.6], [1.77, 4.35, 7.39], [8.3, 8.99, 4.19], [1.55, 7.2, 2.14], [0.69, 3.37, 2.62], [9.42, 7.87, 1.96], [7.9, 8.45, 8.99], [8.96, 7.1, 5.84], [6.27, 6.65, 7.86], [6.43, 5.61, 5.26], [0.24, 8.59, 4.52], [0.79, 2.23, 10.43], [10.03, 9.9, 7.8], [6.78, 7.31, 3.15], [2.37, 7.27, 9.95], [9.83, 3.3, 5.23], [3.45, 4.23, 1.73], [5.32, 8.56, 10.09], [9.2, 3.0, 0.58], [6.83, 0.61, 4.24], [4.37, 1.67, 3.22], [4.28, 4.18, 4.44], [10.21, 0.04, 0.52], [4.27, 5.35, 9.97], [1.75, 1.58, 4.62], [2.36, 1.54, 1.72], [2.05, 10.36, 9.16], [7.26, 9.23, 6.46], [4.9, 7.77, 4.97], [2.06, 7.3, 5.95], [1.67, 4.1, 4.79], [5.74, 0.08, 8.43]], "Sn": [[3.31, 8.92, 9.79], [2.57, 1.48, 10.21], [6.11, 0.3, 10.38], [9.28, 9.13, 5.97], [0.47, 8.89, 1.45], [8.1, 4.55, 1.22], [7.77, 5.93, 6.88], [0.98, 2.78, 6.2], [2.73, 5.42, 5.88], [5.58, 3.85, 5.98], [0.02, 3.97, 9.78], [7.86, 2.74, 8.5], [3.39, 8.86, 5.91], [2.82, 6.05, 0.86], [6.22, 7.98, 1.27], [6.35, 2.15, 2.96], [5.11, 3.83, 0.36], [8.95, 6.93, 9.91], [8.46, 1.76, 4.96]]}}, "density": {"method": "The volume that VASP's r²SCAN+rVV10 gave after the learned potential's quench.", "known_error": "It was 4% from the measured density (root mean square) in 45 oxide glasses and dense films.", "g_per_cm3": 6.82}, "thermal_conductivity": {"method": "Calculated by the harmonic theory of Allen and Feldman, in r²SCAN+rVV10 without spin, by our plane-wave PAW DFT code. That relaxed the cell's atoms again at its volume, to 0.003 eV/Å, and found its force constants by perturbation theory, at 500 eV and Γ. They were interpolated to 4×4×4 wavevectors, with the long-ranged forces of the Born charges. A mode's diffusivity sums its couplings to the others by the heat flux, and we gave that sum's delta function a Gaussian's standard deviation of 1.3 meV, which is four spacings of the lower half of the modes. The modes have Bose–Einstein statistics, and the structure is frozen at every temperature. Anharmonicity, the long free paths of sound waves, any electrons' heat and a film's interfaces are left out.", "known_error": "It usually reads low, and it failed its check on films. For about 55 bulk oxide glasses at room temperature, it gave a median 0.8 of the measured value, and 0.65 to 1.1 for eight in ten. About a quarter of those were measured as diffusivities, which we multiplied by our own heat capacities. For 19 oxide and nitride films the median was 0.8 too, but that range was 0.5 to 1.6, and it predicted the changes between one laboratory's films no better than assuming none. In–Zn and In–Ga–Zn oxides read 0.45 to 0.75, and no oxide of Hf or Zr could be checked. Other temperatures are nearly unchecked, and the cold values can be much lower still, as Si₃N₄'s was at 100 K.", "at_300_k_w_per_m_k": 0.792, "along_x_y_and_z_at_300_k_w_per_m_k": [0.758, 0.823, 0.796], "by_temperature_w_per_m_k": {"100 K": 0.392, "150 K": 0.541, "200 K": 0.653, "250 K": 0.734, "300 K": 0.792, "400 K": 0.866, "500 K": 0.906, "600 K": 0.931}}, "dielectric_response": {"method": "Perturbation theory in r²SCAN+rVV10 by our DFT code, on a shifted 2×2×2 mesh, with the ions' part from the harmonic modes at Γ. One soft mode can dominate that part in a cell.", "known_error": "These weren't themselves checked against measurements. In 356 oxide cells both constants were a median 2% above those of a method in VASP, whose static constant erred by about 25% against measured oxides. That one was 1.6 to 1.8 times too high for five of nine films with much La or Zr, and only 0.4 to 0.6 of the four highest measured constants, those of Nb₂O₅, SrTa₂O₆, LaLuO₃ and a bismuth borate.", "electronic_dielectric_constant": 4.06, "static_dielectric_constant": 15.2, "mean_born_charges_e": {"Al": 3.03, "Hf": 4.85, "O": -2.14, "Sn": 4.09}}, "run_times": ["r²SCAN+rVV10 relaxation, perturbation theory with a field and Allen–Feldman sums in our DFT code (96 atoms): 614 s on 16 vCPUs (AMD EPYC)."]}